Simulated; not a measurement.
{"step": "RhCl(CO)2* → Rh(CO)2* + Cl*", "covered_by": "Rh*, 16 in the cell, or 15.8 a nm²", "face": "RhAl(110)", "about": "Part of a network of reactions for the thermal atomic layer deposition of RhAl on itself. The slab was cut from the crystal at rev-vdW-DF2's lattice (a = 2.990 Å), and is 6.4 Å thick, with its lowest 50% of atoms held and Al and Rh outermost. In rev-vdW-DF2 it had the lowest surface energy of 8 endings of 5 low-index faces that aren't polar, each in its smallest cell, at chemical potentials midway between those of the film's equilibria with its two neighbouring solids. In rev-vdW-DF2's tests of this slab with Cl, CO and an adatom, a finer k-mesh than the energies' moved an energy of adsorption by up to 0.04 eV (2.3%), a wider cell (where the site was the same) by 0.009 eV (0.5%), and more held layers by 0.06 eV (3.7%), where the percentages are of those energies' mean size.", "method": "Plane-wave PAW DFT in our DFT code. rev-vdW-DF2 made the structures and vibrations, from starts that learned potentials proposed, and r²SCAN+rVV10, optB88-vdW and RPBE are single points on those structures. optB88-vdW is close kin to rev-vdW-DF2, so their agreement shows little. RPBE has no dispersion, so it binds large fragments too weakly, to the slab and to each other. A star marks what is adsorbed. Energies are electronic, with no zero-point energy unless they say so. PET-MAD ran with D3 dispersion. The slab is Al32Rh32, with its lowest 32 atoms held, in a cell of 1.01 nm² by 25 Å, with a dipole correction. Its k-mesh is 2×2 shifted for structures and 3×3 for energies, which are extrapolated from a Gaussian smearing of 0.2 eV. Each energy had a search for lower electronic states. rev-vdW-DF2's also tested for a magnet, and the other methods have spin only where it found one. In a bond or a structure the slab's atoms are marked (s) and the layer's (l), and z is from the slab's highest atom under the layer alone. Atoms count as bonded within 1.22 times the sum of their covalent radii plus 0.1 Å, and hollows of different stacking aren't told apart. Wavenumbers are with the slab held still, so by the reduced mass the stretch of a bond to one of its atoms is too low, by up to about half where that atom is much the lighter. The layer is held still too, so the stretch of a heavy atom's bond to one of its light atoms can be several times too low. The layer serves as the surface. Its atoms stay near their places in the lowest arrangement found in which all touch the slab, and none of the slab's moves by over about 1.8 Å. Each energy is taken against that layer alone. Whatever the equation names is added to the whole layer. Whether such a layer would form, or last at a process's temperature, isn't tested here. Each reactant and product is at its lowest found, in a cell of its own with the whole layer.", "the_layer_alone_in_rev-vdW-DF2": {"copies_by_their_bonds": {"Rh to 1 Al and 2 Rh": 6, "Rh to 2 Al and 1 Rh": 6, "Rh to 2 Al and 2 Rh": 4}, "contacts_of_bonding_length_between_copies": {"Rh–Rh": 44}}, "search": "The learned potential PET-MAD began 18 scans and 40 guesses with the bonds half made, and refined the lowest. DFT tried 2 of its lowest paths, and a lower one may exist. Moves between sites are taken to be faster than the step.", "known_errors": ["Against 15 barriers of small molecules on Ru, Rh, Ir and NiAl, derived from measurements (three are those of functionals that match molecular beams, one of them RPBE), the mean absolute error was 0.41 eV (46% of the mean size) in rev-vdW-DF2, 0.50 (55%) in r²SCAN+rVV10, 0.35 (39%) in optB88-vdW and 0.16 (18%) in RPBE. On average rev-vdW-DF2 put the 7 from the gas 0.56 eV (77%) too low, the 5 splittings on the surface 0.29 eV (31%) too low and the 3 recombinations 0.28 eV (22%) too high. In rev-vdW-DF2, 29 differences between them of over 0.2 eV (0.87 on average) were 58% off, and 86% had the right sign. So rev-vdW-DF2 missed our pass mark (0.2 eV and 25%, with differences under 50% off and 85% right in sign). RPBE met it. Trends between faces are barely tested. No measured case had a halogen, a precursor or a large ligand, or was on Mo or a silicide.", "In all 26 whole reactions that were checked against tabulated enthalpies (of metal halides, carbonyls and RuO₄), all four methods put the way from the gaseous precursor to the film too far uphill, by a mean 1.6 to 1.9 eV a molecule (47% to 57% of the mean size). Their spread doesn't show this error, and how it's shared among the steps is unknown.", "That check is of clean faces. Among spectators only two values were checked, water's binding among O on Ru and CO's barrier to burning among O on Rh (with 0.44 of a layer, against the measured 0.5), and the mean absolute error was 0.18 eV (20% of the mean size) in rev-vdW-DF2, 0.33 (37%) in r²SCAN+rVV10, 0.18 (21%) in optB88-vdW and 0.27 (30%) in RPBE. These are too few for a pass.", "A lower arrangement may exist. A fragment that is no step's reactant has seldom had such a start.", "Of 161 random states and tops on covered faces, a search twice as long from another seed found one lower by over 0.1 eV for 29 (18%), by 1.12 eV at most, and only a higher one for 25. It found one for 1 of the 2 that had none.", "In 14 random cases with no spin in the narrower cells, VASP's r²SCAN+rVV10 gave the saddles' heights over their two ends within 0.008 eV of this program's on average (1.0% of their mean size), and 0.04 eV at worst."], "outcome": "The top is a saddle that was converged on DFT's forces, with a negative curvature along its mode. DFT relaxations from its two sides gave the structures before and after it. Those could stop at 0.05 eV/Å, so either may be a shelf and no true minimum.", "top_above_the_reactants_eV": {"covered": {"rev-vdW-DF2": 0.04, "r²SCAN+rVV10": 0.04, "optB88-vdW": 0.12, "RPBE": 0.28, "range": "0.24 eV, 200% of their mean size (0.08 eV without RPBE)"}}, "top_above_the_free_molecule_eV": {"covered": {"rev-vdW-DF2": -3.98, "r²SCAN+rVV10": -4.5, "optB88-vdW": -3.89, "RPBE": -2.2, "range": "2.30 eV, 63% of their mean size (0.61 eV without RPBE)", "signs": "agree"}, "clean": {"rev-vdW-DF2": -3.2, "r²SCAN+rVV10": -3.6, "optB88-vdW": -3.15, "RPBE": -1.77}}, "rise_of_the_top_from_the_clean_face_eV": {"rev-vdW-DF2": -0.78, "r²SCAN+rVV10": -0.9, "optB88-vdW": -0.74, "RPBE": -0.43, "range": "0.47 eV, 66% of their mean size (0.16 eV without RPBE)", "signs": "agree"}, "rates": {"about": "By transition-state theory, at kT/h over the highest in free energy of the top and the two sides, with no tunnelling, diffusion or count of equivalent paths. Where two fragments meet, a constant is per site, and is to be multiplied by both coverages. The adsorbate's atoms vibrate harmonically on a rigid slab, with imaginary modes and those under 50 cm⁻¹ raised to that, which understates the entropy of what is loosely bound. They leave out the layer's own vibrations and the entropy of its arrangements. The products apart have no energy here, so no rise to them is counted.", "°C": [200, 300, 400], "forward": {"rev-vdW-DF2_zero_point_change_to_the_top_eV": -0.04, "rev-vdW-DF2_prefactor_over_the_top_at_300_°C_per_s": "1.7e+12", "log10_rate_constant_per_s": {"rev-vdW-DF2": [12.2, 12.2, 12.2], "r²SCAN+rVV10": [12.2, 12.2, 12.2], "optB88-vdW": [11.3, 11.5, 11.6], "RPBE": [9.6, 10.1, 10.4], "range": [2.6, 2.1, 1.8], "range_without_RPBE": [0.9, 0.7, 0.6]}}, "from_the_gas": {"about": "Of an ideal gas that is trapped at every collision, and then either leaves or takes this step, on 15 sites a nm².", "collisions_per_site_and_s_at_10_Pa": [5800.0, 5300.0, 4900.0], "log10_chance_per_collision": {"rev-vdW-DF2": [0.0, 0.0, 0.0], "r²SCAN+rVV10": [0.0, 0.0, 0.0], "optB88-vdW": [0.0, 0.0, 0.0], "RPBE": [0.0, 0.0, 0.0], "range": [0.0, 0.0, 0.0], "range_without_RPBE": [0.0, 0.0, 0.0]}}}, "in_rev-vdW-DF2": {"apart": {"RhCl(CO)2*": "Rh to 3 Rh; C to 1 Rh (×2); Cl to 1 Rh"}, "along_the_path": {"before": {"eV_against_the_top_on_the_structures_mesh": 0.0, "parting_Rh1–Cl6_Å": 2.53, "bonded": "Rh to 4 Rh; C to 1 Rh; C to 3 Rh; Cl to 1 Rh"}, "top": {"eV_against_the_top_on_the_structures_mesh": 0.0, "parting_Rh1–Cl6_Å": 2.71, "bonded": "Rh to 4 Rh; C to 1 Rh; C to 3 Rh; Cl to 1 Rh"}, "after": {"eV_against_the_top_on_the_structures_mesh": -0.29, "parting_Rh1–Cl6_Å": 3.85, "bonded": "Rh to 4 Rh; C to 1 Rh; C to 3 Rh; Cl to 3 Rh"}}, "at_the_top": {"bonds_to_the_slab_Å": {"Rh1–Rh(l)": [2.57, 2.69, 2.71, 2.72], "C2–Rh(l)": [1.94], "C4–Rh(l)": [2.01, 2.05, 2.21], "Cl6–Rh(l)": [2.32]}, "own_bonds_Å": {"Rh1–C2": 1.98, "C2–O3": 1.18, "Rh1–O5": 2.16, "C4–O5": 1.25, "Rh1–Cl6": 2.71}, "bader_charge_e": -0.76, "bader_charges_e": {"Rh1": 0.39, "C2": 0.83, "O3": -1.06, "C4": 0.54, "O5": -1.05, "Cl6": -0.4}, "work_function_eV": {"the_layer_alone": 5.35, "with_it": 5.8}, "wavenumbers_cm-1": "47i 38 68 79 111 156 194 212 236 256 337 359 402 412 426 452 1412 1811", "structure_Å": "Rh1 0.00 0.00 3.92; C2 -1.71 -0.98 4.13; O3 -2.27 -1.29 5.12; C4 2.55 0.35 3.23; O5 2.09 0.29 4.39; Cl6 -1.02 2.45 4.46; Rh(l) -1.76 -1.12 2.20; Rh(l) 1.14 1.54 2.00; Rh(l) -1.52 1.59 2.37; Rh(l) 0.89 -1.10 1.78; Rh(l) 3.78 1.58 2.23; Rh(l) 3.45 -1.13 2.13"}}, "notes": ["The clean face's top is no saddle."], "doubts": ["Some of these results are doubtful; see the notes after them."], "notes_on_the_results": {"doubts": ["RhCl(CO)2* moves distant atoms of the slab or the layer by up to 0.41 Å, so its energy may include a change of the face itself."]}, "run_times": ["a search for a fragment's layers with the learned potential PET-MAD (88 atoms): 1,387 s on 16 vCPUs (AMD EPYC).", "anneals by molecular dynamics, and relaxations with a learned potential, and not DFT (80 atoms): 131 s on one shared H100.", "relaxations with a learned potential, and not DFT (80 atoms): 2 s on one shared H100.", "rev-vdW-DF2 relaxation of a slab in our DFT code, 5 runs (80 atoms): 45 to 222 s each on 16 vCPUs (AMD EPYC).", "rev-vdW-DF2 single point on a slab in our DFT code, with a search for lower electronic states, 4 runs (80 to 86 atoms): 24 to 532 s each on 16 vCPUs (AMD EPYC, Intel Xeon).", "a search for a fragment's poses with the learned potential PET-MAD (86 atoms): 815 s on 16 vCPUs (AMD EPYC).", "a search for a step's saddles with the learned potential PET-MAD (86 atoms): 929 s on 16 vCPUs (Intel Xeon).", "rev-vdW-DF2 search for a saddle and its ends in our DFT code, with the learned potential PET-MAD choosing the steps (86 atoms): 863 s on 16 vCPUs (Intel Xeon).", "r²SCAN+rVV10 single point on a slab in our DFT code, with a search for lower electronic states, 2 runs (80 to 86 atoms): 124 to 166 s each on 16 vCPUs (AMD EPYC, Intel Xeon).", "optB88-vdW single point on a slab in our DFT code, with a search for lower electronic states, 2 runs (80 to 86 atoms): 46 to 48 s each on 16 vCPUs (AMD EPYC, Intel Xeon).", "RPBE single point on a slab in our DFT code, with a search for lower electronic states, 2 runs (80 to 86 atoms): 40 to 63 s each on 16 vCPUs (AMD EPYC).", "rev-vdW-DF2 force constants of an adsorbate by finite differences in our DFT code (86 atoms): 734 s on 16 vCPUs (AMD EPYC)."]}